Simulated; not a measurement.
{"formula": "Bi2(SeO3)3", "space_group": "P2_1/c", "property": "point defect", "of": {"defect": "La on Bi's site", "site": ["Bi", "4e", 0.1534, 0.1377, 0.3439]}, "method": {"name": "HSE06 supercell at one k-point, with the atoms held where r²SCAN left them after a search in PBEsol, and corrected for its size", "program": "VASP 6.6.1, with our DFT code for the band gap and the permittivities, and pydefect 0.10.1 for the correction", "known_error": "This sort of defect wasn't checked systematically, but donors' levels deeper than 0.1 eV were 0.3 eV from measured ones on average, and anion vacancies' 0.5 eV."}, "notes": ["An electron that might trap itself beside it wasn't sought.", "The remaining notes are on the crystal's structure and ground state.", "With spin–orbit coupling a gap in r²SCAN is usually too narrow, so it needn't be nearer the real one than the gap without."], "caution": "Some of these results are doubtful; see the notes after them.", "values": {"stable_charges": null, "transition_levels": null}, "structure": {"cell": {"a": 13.543, "b": 4.735, "c": 15.402, "beta": 117.67}, "sites": [["Bi", "4e", 0.1534, 0.1377, 0.3439], ["Bi", "4e", 0.3313, 0.1332, 0.6887], ["Se", "4e", 0.0682, 0.7165, 0.1234], ["Se", "4e", 0.3293, 0.6224, 0.5185], ["Se", "4e", 0.4286, 0.5934, 0.8673], ["O", "4e", 0.0452, 0.6505, 0.7181], ["O", "4e", 0.057, 0.0506, 0.4326], ["O", "4e", 0.1567, 0.0551, 0.6827], ["O", "4e", 0.2131, 0.7039, 0.4109], ["O", "4e", 0.288, 0.6789, 0.6061], ["O", "4e", 0.2976, 0.0359, 0.293], ["O", "4e", 0.3179, 0.2377, 0.0102], ["O", "4e", 0.4127, 0.5573, 0.3395], ["O", "4e", 0.4892, 0.0337, 0.3003]], "relaxed_in": "r²SCAN", "starting_structure": "a measured one from the Crystallography Open Database"}, "ground_state": {"method": "r²SCAN", "program": "our DFT code", "energy_above_hull_meV_per_atom": 0, "magnetic_order": "none"}, "notes_on_the_results": {"notes": ["Charges from +2 to −2 were calculated, in a supercell of 112 atoms whose images lie 9.5 Å apart. There, at one mean-value k-point, away from Γ, VASP relaxed 18 defect structures with PBEsol, and then, with r²SCAN, the best at each charge that the defect held. A relaxation stops, often at its first step in the second functional, once it is predicted to gain under 4 meV more in the first or 8 meV in the second, and that gain is counted. One that runs out of steps may have up to 50 meV left. The size correction (after Kumagai and Oba) uses a static permittivity of 15 to 26 by axis. Of two sites it is on the one that is lowest at a charge of 0, by 0.01 eV in PBEsol. Its other charges were started only there, and on another site its levels may differ.", "VASP then ran HSE06 on five of the defect's structures and on the perfect cell, with the atoms held. Those are the states that were stable in r²SCAN or might become so, and the hybrid hasn't tested any other charge. The valence-band top is the perfect cell's highest level, moved by r²SCAN's step from its k-point to the true top, and the gap of 4.8 eV is HSE06's by our DFT code. These values leave out spin–orbit coupling, which narrows the ground state's gap by 0.72 eV.", "Its levels in HSE06 aren't settled, since the study in r²SCAN, with self-interaction taken out, traps a hole on it, and the hybrid binds it less than that study does, and by under 0.6 eV if at all, on a structure from that study.", "Counting from the valence-band top, the study from r²SCAN's energies, in the same gap, has (+2/+1) unsettled at 0.01 eV; (+1/0) at 0.48 eV; (0/−2) at 3.35 eV. That study's energy at a charge of +1 isn't plain r²SCAN's, whose self-interaction tends to spread a carrier. The trapped hole's energy is taken from its orbital, as calculated in the same structure without that carrier. Not all of that study's levels are settled.", "These further numbers aren't settled. By HSE06's own states, at +2, +1, 0, −1 and −2, (+1/0) lies 0.11 eV inside the valence band, (+2/0) lies 0.31 eV above the valence-band top and (0/−2) lies 1.33 eV below the conduction-band bottom.", "The remaining notes are on the crystal's structure and ground state.", "The ground state's band edges weren't searched for again with spin–orbit coupling, so its gap with that may be too wide.", "Without spin–orbit coupling, a wide gap in r²SCAN of an oxide of Bi is typically within about 10% of the measured edge of absorption."]}, "run_times": {"this_property": ["Our DFT code, HSE06 single point with band energies (56 atoms, 8 k-points, bands at 5 k-points): 7.0 min on 32 vCPUs (AMD EPYC).", "Our DFT code, r²SCAN single point with band energies (56 atoms, 30 k-points, bands at 4 k-points): 17 s on 16 vCPUs (AMD EPYC).", "Our DFT code, r²SCAN DFPT Γ-point phonons, permittivity and Born charges with their ground state (56 atoms, 15 k-points, further k-points of its own for the field's response): 7.0 min on 16 vCPUs (AMD EPYC).", "pydefect, finite-size charge corrections, 31 runs: 2 to 11 s each on 4 vCPUs (AMD EPYC), summing to 96 s.", "Its runs, timed or not, include those on the perfect crystal, and the semilocal search for the defect's structures."]}}